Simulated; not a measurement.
{"formula": "Ca2NiO4", "space_group": "I4/mmm", "property": "orbital make-up of the electronic states", "method": {"name": "r²SCAN+U (U = 2.4 eV on Ni), with Löwdin's projections of the states", "program": "our DFT code", "known_error": "In our tests on eleven compounds of Cr to Ni, VASP's U, which acts on other orbitals than our DFT code's, gave the d states 1 to 9 points more of the valence edge, in one made the lowest empty state another band's, and moved the d states' centre up by up to 0.4 eV and the anion's p down by up to 0.6 in the five where those were compared, while another choice of orbitals often changes a share by 10 to 60% of itself."}, "notes": ["Our DFT code projects the states on free atoms' orbitals, made orthogonal by Löwdin's method, and our own script averages over energy, so counts and shares are approximate.", "A shell's centre is the mean energy of the middle 80% of its filled states, over all its element's atoms, and its marks are the means around their 10% and 90% points. Its count includes its share of the bonds, so a formally empty shell has one too.", "What a shell has below the lowest energy that is counted, as in the 2s bands of N, O and F, is left out, so its count can be short.", "Energies are from the Fermi level, and states are counted down to −12 eV. A shell may have gaps between its marks, so its centre is a mean and needn't be a level. Weight in a distant band can pull a mark far out, and the centre too.", "The U lowers the filled states of the shell that it acts on and raises the empty ones, so these figures depend on its size.", "Densities of states are of both spins, and are converged to about 5%, except beside narrow peaks and in dips. Those at the Fermi level are averaged over about 0.1 eV, so beside a steep edge they take in its tail.", "The rest of the states lies in shells that aren't named, such as most elements' outer s, or in no orbital, as between the atoms. Most metals' empty p shells aren't projected on, so their neighbours' counts and shares take in part of that weight.", "The empty d shell of Ca is projected on for the shares, and not for the counts.", "The d shell of Ca is wide enough to take in part of the neighbours' states, so its weight at the Fermi level can be too high.", "The remaining notes are on the crystal's structure and ground state.", "r²SCAN+U can choose the wrong magnetic order, or give one to a crystal that really has none."], "caution": "The crystal's structure or ground state is in some doubt; see the notes after the results.", "structure": {"cell": {"a": 3.719, "c": 11.593}, "sites": [["Ca", "4e", 0, 0, 0.3592], ["Ni", "2a", 0, 0, 0], ["O", "4c", 0, 0.5, 0], ["O", "4e", 0, 0, 0.1629]], "relaxed_in": "r²SCAN+U (U = 2.4 eV on Ni)", "starting_structure": "a calculated one from the Open Quantum Materials Database"}, "values": {"filled_shells": {"Ni 3d": {"electrons_per_atom": 8.0, "centre_eV": -3.77, "lower_mark_eV": -5.5, "upper_mark_eV": -1.0}, "O 2p": {"electrons_per_atom": 5.1, "centre_eV": -2.05, "lower_mark_eV": -5.1, "upper_mark_eV": -0.4}}, "states_at_the_fermi_level_per_eV_per_atom": 0.47, "mean_states_per_eV_per_atom_in_ranges_from_the_fermi_level": {"−1.5 to 0 eV": 1.22, "−0.3 to 0 eV": 0.71, "0 to 0.3 eV": 0.19, "0 to 1.5 eV": 0.097}, "shares_at_the_fermi_level_percent": {"O 2p": 92, "Ni 3d": 4, "Ca 3d": 3, "the rest": 1}, "states_at_the_fermi_level_per_eV_per_atom_of_its_element": {"Ca 3d": 0.041, "Ni 3d": 0.13, "O 2p": 0.75}}, "ground_state": {"method": "r²SCAN+U", "program": "our DFT code", "energy_above_hull_meV_per_atom": 70, "magnetic_order": "ferrimagnetic"}, "notes_on_the_results": {"notes": ["Within 1.5 eV of the Fermi level the density of states, per eV and atom and averaged over about 0.1 eV, is highest (1.67) at −0.85 eV. It stays above half of that from −1.68 to −0.23 eV, which reaches beyond those 1.5 eV. Within 1.5 eV of the Fermi level it is lowest (0.050) at +0.45 eV.", "The remaining notes are on the crystal's structure and ground state.", "Another structure of this formula, one built by analogy with a form of Ca₂MnO₄, in space group I4_1/acd, lies 17 meV per atom below the crystal.", "The electrons with a U may settle in several states, and this is the lowest that a search found in this cell.", "The crystal comes out as a metal with its U, which suits insulators: a U favours moments, and an order of charges or orbitals that would open a gap can be missed."]}, "run_times": {"this_property": ["Our DFT code, r²SCAN+U single point with density of states, 2 runs (7 atoms, 10×10×10 k-mesh, 19×19×19 k-mesh for the density of states, spin-polarised): 27 to 30 s each on 16 vCPUs (AMD EPYC).", "Of these, the runs added for the analysis of the shells (methods run: r²SCAN+U) used 8.0 vCPU-minutes.", "Of these, the runs added for the analysis of the Fermi level (methods run: r²SCAN+U) used 7.2 vCPU-minutes.", "A calculation may also rest on runs that weren't added for it."]}}